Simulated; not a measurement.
{"formula": "Ir2VGa", "space_group": "P4/mmm", "property": "electric field gradients and quadrupole couplings", "method": {"name": "r²SCAN", "program": "dft", "known_error": "These runs use the DFT code's usual PAW data, as the ground state did."}, "notes": ["The gradients are for atoms at rest. Vzz is the tensor's principal value of largest size. A coupling is the size of eQVzz/h, for the isotope's tabulated quadrupole moment Q (Stone, IAEA, INDC(NDS)-0833, 2021).", "Spin–orbit coupling is left out, which can move the gradients at and beside Ir. In our tests it moved some heavy elements' by next to nothing, and Bi's in Bi₂Se₃ by over half.", "The gradients are those of the magnetic state, whose order, uneven filling of the orbitals or slight distortion can give a site a gradient or an asymmetry that the structure's symmetry forbids. Where it makes a site's atoms differ, the largest is given. An NQR line leaves out the hyperfine field of that order, which would split it.", "The remaining notes are on the crystal's structure and ground state.", "r²SCAN can give a metal moments that are too large, or that the real one lacks, and can choose the wrong order."], "caution": "Some of these results are doubtful; see the notes after them.", "structure": {"cell": {"a": 2.822, "c": 6.927}, "sites": [["Ir", "2g", 0, 0, 0.2513], ["V", "1c", 0.5, 0.5, 0], ["Ga", "1d", 0.5, 0.5, 0.5]], "relaxed_in": "r²SCAN", "starting_structure": "a calculated one from the Alexandria database"}, "values": {"sites": {"Ir": {"Vzz_1e21_V_per_m2": 15.2, "asymmetry": 0.02, "Vzz_axis": "along c", "isotope": "191Ir", "quadrupole_coupling_size_MHz": 300, "highest_NQR_line_MHz": 150}, "V": {"Vzz_1e21_V_per_m2": 0.79, "asymmetry": 0.34, "isotope": "51V", "quadrupole_coupling_size_MHz": 0.993, "highest_NQR_line_MHz": 0.21}, "Ga": {"Vzz_1e21_V_per_m2": -2.89, "asymmetry": 0.02, "isotope": "69Ga", "quadrupole_coupling_size_MHz": 11.9, "highest_NQR_line_MHz": 5.97}}}, "ground_state": {"method": "r²SCAN", "program": "dft", "energy_above_hull_meV_per_atom": 7, "magnetic_order": "antiferromagnetic"}, "notes_on_the_results": {"notes": ["Among the atoms of Ir, Vzz lies along 2 different directions.", "By Löwdin's projections in the DFT code, Ir's d orbitals hold 8.04 electrons, and dxy + dx²−y² − (dxz + dyz)/2 − dz² is −0.08, with z along the axis of Vzz. These counts move charge from anions to cations, so they compare only between sites with like neighbours, and to about 0.03 electron. A positive imbalance makes Vzz more positive, but uneven p orbitals, which aren't counted, often outweigh it.", "The gradient at Ir is less sure than the known error says.", "At V and Ga, a coarser mesh of k-points may change the gradient by up to a quarter, or by 0.04 × 10²¹ V/m² where it is small.", "The remaining notes are on the crystal's structure and ground state.", "In its magnetic order, a distortion shifts atoms by up to 0.03 Å, which is averaged out in the structure that is given."]}, "run_times": {"this_property": ["r²SCAN single point with electric field gradients (16 atoms, 864 k-points, spin-polarised): 70 s on 16 vCPUs (Intel Xeon).", "r²SCAN single point with electric field gradients on a coarser k-mesh as a check (16 atoms, 400 k-points, spin-polarised): 1.8 min on 16 vCPUs (Intel Xeon).", "r²SCAN single point (16 atoms, 1,152 k-points, spin-polarised): 1.8 min on 16 vCPUs (AMD EPYC).", "Together these used 76 vCPU-minutes."]}}